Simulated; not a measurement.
{"formula": "CsSF5", "space_group": "P2_1/m", "property": "band gap", "method": {"name": "HSE06, without phonons or spin–orbit coupling, but for the values that name the coupling", "program": "dft"}, "notes": ["HSE06's band edges were sought on its k-mesh, at points where the ground state's bands lie at or near their edges, and where its own levels pointed to a narrower gap. So a place that symmetry doesn't fix is usually taken from those bands, and is only rough.", "Coordinates of k are in the reciprocal axes of the conventional cell."], "structure": {"cell": {"a": 5.216, "b": 6.44, "c": 8.11, "beta": 106.37}, "sites": [["Cs", "2e", 0.1769, 0.25, 0.2967], ["S", "2e", 0.3102, 0.25, 0.8122], ["F", "2e", 1.0001, 0.25, 0.7029], ["F", "4f", 0.2212, 0.0643, 0.9362], ["F", "4f", 0.3381, 0.0512, 0.6624]], "relaxed_in": "r²SCAN", "starting_structure": "a calculated one from the Alexandria database"}, "values": {"band_gap_eV": 6.7, "gap_type": "indirect", "valence_top_at": "Γ", "conduction_bottom_at": "zone-boundary point k = (0.5, 0, 0)", "least_direct_gap_eV": 6.76, "least_direct_gap_at": "near k = (0.31, 0, 0.08)", "band_gap_with_spin_orbit_eV": 6.7}, "ground_state": {"method": "r²SCAN", "program": "dft", "energy_above_hull_meV_per_atom": 0, "band_gap_eV": 5.51, "magnetic_order": "none"}, "notes_on_the_results": {"notes": ["Spin–orbit coupling doesn't change the gap in r²SCAN on this structure, and so is taken not to change HSE06's."], "on_the_method": {"known_error": "In our tests on 19 halides to which it gave over 6 eV, HSE06 was 2 eV narrower than the measured gap on average."}}, "run_times": {"this_property": ["HSE06 single point with band energies (14 atoms, 24 k-points, bands at 5 k-points): 9 s on 16 vCPUs (Intel Xeon).", "r²SCAN+SOC single point with band energies (14 atoms, 36 k-points, with a search for the band edges over many further k-points): 21 s on 16 vCPUs (Intel Xeon).", "Together these used 8.0 vCPU-minutes.", "Of these, the runs added for a study of the band edges with spin–orbit coupling (methods run: r²SCAN+SOC) used 5.6 vCPU-minutes.", "A calculation may also rest on runs that weren't added for it."]}}